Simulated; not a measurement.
{"formula": "Ti4CuAlC2", "space_group": "P-6m2", "property": "a calculation that gave no result", "of": {"calculation": "magnetocrystalline anisotropy", "settings": {"functional": "r2SCAN", "self-consistent": false}}, "method": {"name": "magnetocrystalline anisotropy, for the crystal as relaxed in r²SCAN", "program": "dft"}, "caution": "The crystal's structure or ground state is in some doubt; see the notes after the results.", "structure": {"cell": {"a": 3.032, "c": 13.452}, "sites": [["Ti", "2g", 0, 0, 0.3302], ["Ti", "2h", "1/3", "2/3", 0.1565], ["Cu", "1a", 0, 0, 0], ["Al", "1d", "1/3", "2/3", 0.5], ["C", "2i", "2/3", "1/3", 0.2442]], "relaxed_in": "r²SCAN", "starting_structure": "a calculated one from the Open Quantum Materials Database"}, "ground_state": {"method": "r²SCAN", "program": "dft", "energy_above_hull_meV_per_atom": 95, "magnetic_order": "ferromagnetic", "kind_of_order_is_decided_in_this_method": false}, "notes_on_the_results": {"notes": ["The anisotropy is not settled, since the spins' response to spin–orbit coupling could not be solved.", "The remaining notes are on the crystal's structure and ground state.", "The magnetic order is undecided, since a rougher run with opposed spins, which are slight within the atomic spheres, ended near or below parallel spins and wasn't followed up. DFT often gives a metal weak moments that the real one lacks, so this one's may not be real."]}, "run_times": {"this_calculation": ["r²SCAN single point with force-theorem magnetic anisotropy, stopped by an error (8 atoms, 432 k-points, spin-polarised): 14 s on 16 vCPUs (AMD EPYC)."]}}